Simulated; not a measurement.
{"formula": "Ag4TeS4", "space_group": "I4/m", "property": "optical response and colour of a metal", "method": {"name": "r²SCAN", "program": "dft", "known_error": "In our tests on 21 metals, its reflectance near 633 nm missed the measured one by 4 percentage points in the median, but by 19 to 28 in copper, TiN and AuAl₂, and in an earlier test by 38 in VN."}, "notes": ["The spectrum is that of independent particles, without local fields or spin–orbit coupling. The free electrons' damping isn't calculated, but taken as 0.1 eV. The transitions between bands are smeared by 0.1 eV, and their lifetimes, which would smooth peaks and dips, are left out.", "A reflectance is a flat surface's at normal incidence, and the colour is that of its mirror reflection in daylight. They and ε are means over polarisations. The film is free-standing and has that mean ε, and the sunlight is AM1.5G. The sphere is far smaller than the wavelength, and a value for a range is a mean over photon energy. The dip is the lowest clear local minimum from 390 to 750 nm, and its place is only rough.", "r²SCAN puts the filled d bands of Ag too high, so any transitions from them begin too low, in a true metal by some tenths of an eV.", "The lowest plasmon is taken as the first energy at which ε₁ rises through zero with an ε₂ under 2, or under 5 if that zero is sharp. The strongest peak of energy loss can lie far higher."], "values": {"unscreened_plasma_energy_of_free_electrons_eV": 2.68, "least_unscreened_plasma_energy_over_polarisations_eV": 2.27, "polarisation_of_plasmon_and_onset": "along c", "lowest_plasmon_eV": 1.97, "interband_onset_eV": null, "width_of_clear_window_above_plasmon_eV": 0.0, "reflectance_percent": {"450 nm": 27, "550 nm": 24, "633 nm": 25, "650 nm": 27}, "permittivity_at_633_nm": {"ε1": 6.8, "ε2": 2.5}, "dip_in_reflectance": {"wavelength_nm": 570, "reflectance_percent": 24}, "interband_ε2": {"0.5 eV": 22, "0.75 eV": 9.5, "1 eV": 6.1, "1.25 eV": 3.6, "1.5 eV": 2.5, "2 eV": 2.8, "3 eV": 8.0, "5 eV": 4.6}, "colour_CIELAB": {"L*": 57, "a*": 1, "b*": -3, "C*": 3}, "sunlight_absorbed_by_an_opaque_piece_percent": 63, "daylight_through_a_10_nm_film_percent": 58, "width_of_hyperbolic_range_eV": 0.19, "absorption_of_a_small_sphere_in_water_um2_per_um3": {"400 to 700 nm": 11, "700 to 1350 nm": 18}, "mean_interband_ε2_from_800_to_2500_nm": 7.7}, "structure": {"cell": {"a": 10.472, "c": 3.902}, "sites": [["Ag", "8h", 0.1597, 0.3392, 0], ["Te", "2a", 0, 0, 0], ["S", "8h", 0.0535, 0.7555, 0]], "relaxed_in": "r²SCAN", "starting_structure": "a calculated one from the Alexandria database"}, "ground_state": {"method": "r²SCAN", "program": "dft", "energy_above_hull_meV_per_atom": 91, "magnetic_order": "none"}, "notes_on_the_results": {"notes": ["The free electrons' plasma energy is 2.68 eV (2.3 across c and 3.4 along c). The plasmon is given for light polarised along c, where the crystal conducts best. With the transitions between bands, the lowest plasmon lies at 1.97 eV, where that polarisation's ε₁ rises through zero and ε₂, with the free electrons' part, is 1.4. By axis, the lowest plasmons are: none under 8 eV (a zero at 1.22 eV is too damped) across c and 1.97 eV along c.", "Up to 8 eV, the mean ε₂ of the transitions between bands has local peaks of 8.0 at 3.1 eV and 7.1 at 6.8 eV. For light polarised along c, the ε₂ of the transitions between bands is already over 1 at 0.3 eV, the lowest energy that is looked at, so no onset is given. It is over 1 at the plasmon, so no clear window, in which it would stay under 1, opens there.", "At 633 nm, depending on the polarisation, it reflects 29% across c and 19% along c, a contrast of 10 points.", "Between 0.5 and 5 eV, a small sphere of it in water absorbs with its most prominent peak at 1.68 eV, where its cross-section for each volume is 26 μm² per μm³ and ε is −2.7 + 2.2i for the polarisation that absorbs most. By 5 eV that cross-section has risen further, to 38. The sphere's plasmon needs ε₁ near −3.5 and a small ε₂.", "From 1.58 eV to 1.77 eV the crystal is hyperbolic: ε₁ is negative for one polarisation and positive for another, and in both larger in size than ε₂. The loss matters least at 1.68 eV, where ε is 6.2 + 1.7i across c and −2.7 + 2.2i along c. Its lower end is set by the negative ε₁, and just beyond it ε is −3.3 + 3.4i along c. Its upper end is set by the negative ε₁, and just beyond it ε is −1.6 + 1.6i along c."]}, "run_times": {"this_property": ["r²SCAN single point with independent-particle optics (9 atoms, 324 k-points, 162-point k-mesh for the optics, 119 bands, k·p interpolation between the k-points): 61 s on 4 vCPUs (AMD EPYC)."]}}